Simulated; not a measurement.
{"formula": "LiLa2InS5", "space_group": "Cmc2_1", "property": "electric field gradients and quadrupole couplings", "method": {"name": "r²SCAN", "program": "dft", "known_error": "In our tests on 74 crystals, 83 quadrupole couplings of various elements lay typically 10% from the measured ones, and within 25% four times in five, though small ones can be far off."}, "notes": ["The gradients are for atoms at rest. Vzz is the tensor's principal value of largest size. A coupling is the size of eQVzz/h, for the isotope's tabulated quadrupole moment Q (Stone, IAEA, INDC(NDS)-0833, 2021). A site's number counts its element's sites in the structure's order.", "Spin–orbit coupling is left out, which can move the gradients at and beside In. In our tests it moved some heavy elements' by next to nothing, and Bi's in Bi₂Se₃ by over half.", "The remaining notes are on the crystal's structure and ground state.", "The gap in r²SCAN is typically 20 to 30% too narrow, by our tests."], "caution": "Some of these results are doubtful; see the notes after them.", "values": {"sites": {"Li": {"Vzz_1e21_V_per_m2": -0.064, "asymmetry": 0.94, "isotope": "7Li", "quadrupole_coupling_size_MHz": 0.062, "highest_NQR_line_MHz": 0.035}, "La1": {"Vzz_1e21_V_per_m2": 4.86, "asymmetry": 0.87, "isotope": "139La", "quadrupole_coupling_size_MHz": 24.2, "highest_NQR_line_MHz": 4.77}, "La2": {"Vzz_1e21_V_per_m2": 5.64, "asymmetry": 0.2, "isotope": "139La", "quadrupole_coupling_size_MHz": 28.1, "highest_NQR_line_MHz": 6.0}, "In": {"Vzz_1e21_V_per_m2": 4.38, "asymmetry": 0.03, "Vzz_axis": "at 84° to its shortest bond (to S)", "isotope": "115In", "quadrupole_coupling_size_MHz": 81.7, "highest_NQR_line_MHz": 13.6}, "S1": {"Vzz_1e21_V_per_m2": -8.94, "asymmetry": 0.5, "isotope": "33S", "quadrupole_coupling_size_MHz": 15.0, "highest_NQR_line_MHz": 7.81}, "S2": {"Vzz_1e21_V_per_m2": 7.19, "asymmetry": 0.34, "isotope": "33S", "quadrupole_coupling_size_MHz": 12.1, "highest_NQR_line_MHz": 6.15}, "S3": {"Vzz_1e21_V_per_m2": 1.63, "asymmetry": 0.11, "isotope": "33S", "quadrupole_coupling_size_MHz": 2.74, "highest_NQR_line_MHz": 1.37}, "S4": {"Vzz_1e21_V_per_m2": -3.87, "asymmetry": 0.08, "isotope": "33S", "quadrupole_coupling_size_MHz": 6.5, "highest_NQR_line_MHz": 3.25}, "S5": {"Vzz_1e21_V_per_m2": 3.4, "asymmetry": 0.25, "isotope": "33S", "quadrupole_coupling_size_MHz": 5.71, "highest_NQR_line_MHz": 2.88}}}, "structure": {"cell": {"a": 4.061, "b": 17.228, "c": 11.473}, "sites": [["Li", "4a", 0, 0.2258, 0], ["La", "4a", 0, 0.122, 0.2906], ["La", "4a", 0, 0.1267, 0.6699], ["In", "4a", 0, 0.4164, 0.4634], ["S", "4a", 0, 0.0333, 0.0568], ["S", "4a", 0, 0.3009, 0.3306], ["S", "4a", 0, 0.3037, 0.6399], ["S", "4a", 0, 0.3605, 0.9851], ["S", "4a", 0, 0.4908, 0.2711]], "relaxed_in": "r²SCAN", "starting_structure": "a calculated one from the Alexandria database"}, "ground_state": {"method": "r²SCAN", "program": "dft", "energy_above_hull_meV_per_atom": 31, "magnetic_order": "none"}, "notes_on_the_results": {"notes": ["Among the atoms of In, Vzz lies along 2 different directions.", "By Löwdin's projections, In's p orbital along the axis of Vzz holds 0.55 electrons, and the two across it 0.55 each on average. These counts move charge from anions to cations, so they compare only between sites with like neighbours, and to about 0.03 electron. In our tests an imbalance of under 0.2 electron followed the gradient poorly.", "Where the asymmetry is near 1, Vzz's sign and axis say little."]}, "run_times": {"this_property": ["r²SCAN single point with electric field gradients (18 atoms, 120 k-points): 46 s on 4 vCPUs (Intel Xeon).", "r²SCAN single point (18 atoms, 120 k-points): 72 s on 4 vCPUs (Intel Xeon).", "Together these used 7.9 vCPU-minutes."]}}